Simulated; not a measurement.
{"formula": "CaAl2O4", "space_group": "P2_1", "property": "spin–orbit splittings at the band edges", "method": {"name": "r²SCAN with spin–orbit coupling", "program": "dft", "known_error": "In our tests on 11 semiconductors with no atom heavier than tellurium, r²SCAN's split-off energies were typically 5% under the measured ones (in Carrier and Wei, arXiv:cond-mat/0403409), while its gaps are usually too narrow, and its spin splittings have had only one test against measurement (Sakano et al., arXiv:1205.3005)."}, "notes": ["The bands, and so the gap, were made self-consistent with spin–orbit coupling, with no atom moved.", "Coordinates of k are in the reciprocal axes of the conventional cell.", "The remaining notes are on the crystal's structure and ground state.", "The gap in r²SCAN is typically 20 to 30% too narrow, by our tests."], "caution": "The crystal's structure or ground state is in some doubt; see the notes after the results.", "structure": {"cell": {"a": 5.072, "b": 8.63, "c": 8.19, "beta": 94.89}, "sites": [["Ca", "2a", 0.2027, 0, 0.0306], ["Ca", "2a", 0.2625, 0.0062, 0.4693], ["Al", "2a", 0.1997, 0.6792, 0.3208], ["Al", "2a", 0.2105, 0.683, 0.7125], ["Al", "2a", 0.2857, 0.343, 0.8149], ["Al", "2a", 0.2817, 0.3528, 0.2034], ["O", "2a", 0.0591, 0.8145, 0.8369], ["O", "2a", 0.08, 0.4966, 0.7399], ["O", "2a", 0.0911, 0.1743, 0.8142], ["O", "2a", 0.0943, 0.7347, 0.5117], ["O", "2a", 0.3624, 0.5008, 0.3451], ["O", "2a", 0.3806, 0.4105, 0.0135], ["O", "2a", 0.4155, 0.8289, 0.2747], ["O", "2a", 0.4406, 0.1765, 0.2632]], "relaxed_in": "r²SCAN", "starting_structure": "a guess, made by putting other elements into another crystal's structure, and relaxing or resizing it with learned potentials"}, "values": {"r²SCAN_gap_without_the_coupling_eV": 4.98, "r²SCAN_gap_with_the_coupling_eV": 4.98, "valence_top_at": "zone-boundary point k = (0.5, 0, 0)", "conduction_bottom_at": "Γ", "valence_spin_splitting_meV": 0, "valence_spin_splitting_coefficient_α_eV_Å": "under 0.05", "conduction_spin_splitting_meV": 0, "conduction_spin_splitting_coefficient_α_eV_Å": "under 0.05"}, "ground_state": {"method": "r²SCAN", "program": "dft", "energy_above_hull_meV_per_atom": 15, "magnetic_order": "none"}, "notes_on_the_results": {"notes": ["Without the coupling, neither edge is a threefold level that lies clear of the other bands, so no split-off energy is given.", "Spins at the valence edge: the band's two branches lie within 1 meV of each other. Near the zone-boundary point k = (0.5, 0, 0) they have no splitting that is linear in k, or one with a coefficient under 0.05 eV Å.", "Spins at the conduction edge: the band's two branches lie within 1 meV of each other. Near Γ they have no splitting that is linear in k, or one with a coefficient under 0.05 eV Å.", "The remaining notes are on the crystal's structure and ground state.", "The crystal lies 15 meV per atom above another structure of this formula, one from the Materials Project in space group P2_1/m."]}, "run_times": {"this_property": ["r²SCAN+SOC single point with band energies (28 atoms, 36 k-points, with a search for the band edges over many further k-points): 2.3 min on 16 vCPUs (AMD EPYC)."]}}